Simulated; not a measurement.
{"formula": "Ag8GeS6", "space_group": "Pna2_1", "property": "point defect", "of": {"defect": "Sr on Ag's site", "site": ["Ag", "4a", 0.0911, 0.6064, 0.5825]}, "method": {"name": "r²SCAN supercell at one k-point, searched from several starting structures in PBEsol, corrected for its size, and set against HSE06's band edges", "program": "VASP 6.6.1, with our DFT code for the band edges and the permittivity, and pydefect 0.10.1 for the correction"}, "notes": ["Only the nearest neighbours are listed, so longer bonds may be left out.", "The remaining notes are on the crystal's structure and ground state.", "r²SCAN puts Cu's and Ag's filled d levels too high, so such a compound's gap is typically 0.6 to 1.1 eV too narrow, and can close."], "caution": "Some of these results are doubtful; see the notes after them.", "values": {"stable_charges": null, "transition_levels": null, "formation_energy_with_fermi_level_at_valence_band_top_eV": null, "formation_energy_with_fermi_level_in_mid_gap_eV": null}, "structure": {"cell": {"a": 15.187, "b": 7.489, "c": 10.618}, "sites": [["Ag", "4a", 0.0137, 0.0175, 0], ["Ag", "4a", 0.059, 0.2337, 0.2236], ["Ag", "4a", 0.0683, 0.5725, 0.9048], ["Ag", "4a", 0.0911, 0.6064, 0.5825], ["Ag", "4a", 0.1324, 0.2698, 0.7582], ["Ag", "4a", 0.2234, 0.0057, 0.9714], ["Ag", "4a", 0.2305, 0.8765, 0.5755], ["Ag", "4a", 0.2407, 0.6353, 0.7945], ["Ge", "4a", 0.1234, 0.7317, 0.2372], ["S", "4a", 0.004, 0.7274, 0.1164], ["S", "4a", 0.1139, 0.8259, 0.7549], ["S", "4a", 0.1204, 0.2709, -0.0056], ["S", "4a", 0.1217, 0.4942, 0.3631], ["S", "4a", 0.1276, 0.9727, 0.3612], ["S", "4a", 0.2402, 0.7286, 0.1125]], "relaxed_in": "r²SCAN", "starting_structure": "a measured one from the Crystallography Open Database"}, "ground_state": {"method": "r²SCAN", "program": "our DFT code", "energy_above_hull_meV_per_atom": 0, "magnetic_order": "none"}, "notes_on_the_results": {"notes": ["Charges from +1 to −1 were calculated, in a supercell of 120 atoms whose images lie 13.0 Å apart. There, at one mean-value k-point, away from Γ, VASP relaxed twelve defect structures with PBEsol, and then, with r²SCAN, the best at each charge that the defect held. A relaxation stops, often at its first step in the second functional, once it is predicted to gain under 4 meV more in the first or 8 meV in the second, and that gain is counted. One that runs out of steps may have up to 50 meV left. The size correction (after Kumagai and Oba) uses a static permittivity taken as 13.6 to 17.6 by axis. In our DFT code's perturbation theory with r²SCAN a polar vibration is too near zero in frequency to fix the permittivity, and that vibration is taken as real and very soft. Of three sites it is on the one that is lowest at a charge of +1, by 0.01 and 0.12 eV in PBEsol. Its other charges were started only there, and on another site its levels may differ. Of the eight sites that Ag has, only three were calculated.", "The band edges are HSE06's, by our DFT code, 1.5 eV apart. Aligned by the mean electrostatic potential, HSE06's valence-band top lies 0.49 eV below r²SCAN's, and its conduction-band bottom 0.10 eV above r²SCAN's, whose gap is 0.94 eV with the supercell's settings. Unless it is said below, a deep level stays put while those edges move, so its depth changes by that edge's shift.", "The defect's levels aren't settled, since at a charge of −1 the whole cell rearranged. Started from the same rearrangement, the perfect supercell gains nothing that matters in PBEsol, so the rearrangement is the defect's own, and reaches too far for this cell.", "The study goes on without counting those runs of the defect, so none of the numbers below is settled. That leaves no calculated state at a charge of −1, though one there may be stable. It may lie far lower, so any formation energy below may be far too high, and any charge beyond those that were calculated is a guess. As the Fermi level rises through the gap, the defect's charge goes from +1 to 0. (+1/0) is shallow: no deeper state of its electron was found, and a hydrogen-like model with a calculated band mass of 0.22 free-electron masses binds it by roughly 0.012 eV.", "At a charge of +1, it has 5 S at 2.84 to 3.12 Å and 2 Ag at 3.37 to 3.44 Å, where Ag had 3 S at 2.49 to 2.91 Å and 2 Ag at 2.93 to 2.98 Å, and lies 0.5 Å off the site, and 3 Ag atoms have moved 0.8 to 1.0 Å off their sites.", "Formation energy, not settled: 0.81 eV with the Fermi level in mid-gap (0.04 eV at the valence-band top and 1.56 eV at the conduction-band bottom), under the conditions of growth that favour the defect most, with chemical potentials, counted from the elements at 0 K, of −4.52 eV for Sr and 0.00 eV for Ag, in equilibrium with elemental Ag, solid SrS from the Materials Project and solid SrAg₂GeS₄ from OQMD.", "At a charge of −1 at least one starting structure didn't settle, or rearranged the whole cell, and is left out. At a charge of −1 the extra electrons spread widely from each of the search's usual starting structures that settled in PBEsol, whose conduction band lies too low. So four distorted starting structures were relaxed again at a k-point where that band lies 0.51 eV higher. The lowest structure that kept those electrons localised gave no such state back at the usual k-point, with its atoms held. A DX centre isn't ruled out."], "on_the_method": {"known_error": "Twenty donors' levels were 0.15 eV from measured ones on average, but the seven deeper than 0.1 eV were 0.4 off and the worst 1.4; formation energies were 0.5 eV off for Schottky and Frenkel pairs, nearly all in halides, and a like calculation of neutral oxygen vacancies was 0.8 eV off."}}, "run_times": {"this_property": ["Our DFT code, r²SCAN single point (60 atoms, 12 k-points): 22 s on 16 vCPUs (AMD EPYC).", "Our DFT code, HSE06 single point (60 atoms, 4 k-points): 5.1 min on 32 vCPUs (AMD EPYC).", "Our DFT code, r²SCAN single point with band energies (60 atoms, 16 k-points, bands at 4 k-points): 32 s on 16 vCPUs (AMD EPYC).", "Our DFT code, r²SCAN DFPT Γ-point phonons, permittivity and Born charges with their ground state (60 atoms, 24 k-points, 90-point k-mesh for the density and further k-points of its own for the field's response): 20 min on 32 vCPUs (AMD EPYC).", "pydefect, finite-size charge corrections, 12 runs: 2 to 3 s each on 4 vCPUs (AMD EPYC), summing to 27 s.", "Its runs, timed or not, include those on the perfect crystal, and any on an element, but not those behind its hull of competing phases."]}}